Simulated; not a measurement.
{"material": "P6₃/mmc NiAs(10-10) on Fm-3m NbC(100)", "family": "joints between two conductors", "design": {"substrate": "NbC", "film": "NiAs", "fit": 1}, "method": "One abrupt interface between two stoichiometric slabs in vacuum, at 0 K, with the film strained to the substrate. Indices are on the axes of each space group's standard setting. Each crystal was relaxed beforehand in r²SCAN+rVV10 in VASP. The learned potential PET-MAD ranked its faces and endings, and with D3 chose the arrangement, and but for magnetic metals and some other magnets set the film's thinning and inner displacements and each slab's far face, which DFT holds as they are. r²SCAN+rVV10 in our DFT code (PAW, 480 eV, dipole correction) relaxed up to 6 Å on each side of the interface, and the same atoms of each slab alone, for up to three pairs of endings. The values are those of the pair with the highest work of separation less the cost of its two cuts, which is the potential's less what the bare slabs gain in DFT.", "check_against_measurements": {"summary": "The works were compared with published values for 30 pairs. The 6 pairs of solid elements, whose values rest on estimated surface energies, were 0.27 J/m² off (root mean square), but the 24 of a metal on a carbide, nitride or boride, mostly measured as liquid drops and then raised by 28% (the median by which the solid metals' calculated surface energies exceed their liquids' measured surface tensions), were 1.3 J/m² too high on average, and their differences hardly beat predicting none (1.15 against 1.26 J/m²). The work functions of 41 faces, nearly all of elements, were 0.31 eV off, and 0.11 eV too low on average. Works between other compounds, and the distance, are unchecked. About a fifth of the library was added after this comparison: most of its magnets, ordered alloys and semimetals, every crystal of over 24 atoms, and those with Pr, Nd or a noble gas.", "properties": {"work of separation": {"bar": "missed, with an error in a change of 1.18 J/m², against a bar of 0.45 and 1.44 for predicting no change", "least_change_taken_as_resolved": "1.45 J/m²"}, "contact potential": {"bar": "missed, with an error in a change of 0.41 eV, against a bar of 0.30 and 0.82 for predicting no change", "least_change_taken_as_resolved": "0.45 eV"}}}, "warnings": ["Nothing tests how far the two crystals would react in time, or whether this interface could be grown. Other faces, endings or oxygen contents can give very different values."], "substrate": {"formula": "NbC", "space_group": "Fm-3m", "lattice_lengths_A": [4.475, 4.475, 4.475], "face": "(100)", "cells_in_the_ending": 1, "outer_planes_before_relaxing": "NbC, NbC at 2.2 Å", "on_the_relaxed_bare_face": "each element's outermost atom lies at a depth of 0.0 Å for C and 0.2 Å for Nb", "bare_work_function_eV": 3.65}, "film": {"formula": "NiAs", "space_group": "P6_3/mmc", "lattice_lengths_A": [3.593, 3.593, 4.999], "face": "(10-10)", "cells_in_the_ending": 1, "outer_planes_before_relaxing": "As, Ni₂ at 1.0 Å, As at 2.1 Å", "on_the_relaxed_bare_face": "each element's outermost atom lies at a depth of 0.0 Å for As and 1.1 Å for Ni", "note": "The lattice lengths are the unstrained crystal's, and the bare levels the strained film's.", "bare_work_function_eV": 5.04}, "fit": "6 cells of NiAs(10-10) on 11 of NbC(100), with [1-210] along [01-3], in 110.1 Å² and 228 atoms; the film is strained by +4.7% and −2.4% in the plane and −0.9% along its normal", "values": {"work_of_separation_J_per_m2": 1.13, "shortest_distance_across_A": 2.03, "contact_potential_eV": 1.39}, "standard_errors": {}, "definitions": {"work_of_separation_J_per_m2": "The energy to part the interface into two relaxed slabs, with the film still strained.", "shortest_distance_across_A": "The shortest distance between an atom of the substrate and one of the film.", "contact_potential_eV": "The film's work function less the substrate's, on the bare faces that join."}, "search": ["the learned potential PET-MAD, with D3's dispersion, relaxed 32 placings, and has a work of separation of 1.22 J/m² for this one", "NbC ends, before relaxing and in one cell of its face, in NbC, NbC at 2.2 Å", "NiAs ends, before relaxing and in one cell of its face, in As, Ni₂ at 1.0 Å, As at 2.1 Å"], "other_endings": [], "bonding": "shortest distance across 2.03 Å (As–C, the film's atom first); contacts within 1.17 times their covalent radii and 0.7 Å of both atoms' shortest: As–C 1.8 per nm² at 2.03–2.15 Å, As–Nb 6.4 per nm² at 2.65–3.09 Å, Ni–Nb 1.8 per nm² at 3.28–3.34 Å", "structure": {"cell_A": [[3.164, 6.329, 0.0], [-12.657, 9.493, 0.0], [0.0, 0.0, 38.4]], "symbols": "Nb C Nb C Nb C Nb C Nb C Nb C Nb C Nb C Nb C Nb C Nb C Nb C Nb C Nb C Nb C Nb C Nb C Nb C Nb C Nb C Nb C Nb C Nb C Nb C Nb C Nb C Nb C Nb C Nb C Nb C Nb C Nb C Nb C Nb C Nb C Nb C Nb C Nb C Nb C Nb C Nb C Nb C Nb C Nb C Nb C Nb C Nb C Nb C Nb C Nb C Nb C Nb C Nb C Nb C Nb C Nb C Nb C Nb C Nb C Nb C Nb C Nb C Nb C Nb C Nb C Nb C As Ni Ni As As Ni Ni As As Ni Ni As As Ni Ni As As Ni Ni As As Ni Ni As As Ni Ni As As Ni Ni As As Ni Ni As As Ni Ni As As Ni Ni As As Ni Ni As As Ni Ni As As Ni Ni As As Ni Ni As As Ni Ni As As Ni Ni As As Ni Ni As As Ni Ni As As Ni Ni As As Ni Ni As As Ni Ni As As Ni Ni As As Ni Ni As", "substrate_atoms": 132, "positions_from_the_learned_potential_A": [[-7.91, 11.08, 7.17], [-9.49, 9.49, 6.95], [-9.49, 9.49, 9.29], [-7.91, 11.07, 9.23], [-7.91, 11.08, 11.49], [-9.49, 9.49, 11.49], [-9.49, 9.49, 13.79], [-7.91, 11.08, 13.76], [-7.86, 11.08, 16.04], [-9.48, 9.53, 16.0], [-9.62, 9.57, 18.11], [-7.93, 11.08, 18.34], [-7.91, 14.24, 7.17], [-9.49, 12.66, 6.95], [-9.49, 12.66, 9.29], [-7.91, 14.24, 9.23], [-7.91, 14.24, 11.49], [-9.49, 12.66, 11.49], [-9.49, 12.66, 13.8], [-7.91, 14.24, 13.72], [-7.87, 14.26, 15.96], [-9.48, 12.66, 16.0], [-9.52, 12.73, 18.07], [-7.95, 14.26, 18.27], [-4.74, 7.91, 7.17], [-6.32, 6.33, 6.95], [-6.33, 6.33, 9.29], [-4.74, 7.91, 9.23], [-4.75, 7.91, 11.49], [-6.33, 6.33, 11.49], [-6.34, 6.34, 13.8], [-4.75, 7.91, 13.71], [-4.72, 7.92, 15.94], [-6.33, 6.34, 16.02], [-6.28, 6.27, 18.1], [-4.74, 7.93, 18.23], [-4.74, 11.08, 7.17], [-6.32, 9.49, 6.95], [-6.33, 9.49, 9.29], [-4.74, 11.07, 9.23], [-4.75, 11.08, 11.49], [-6.33, 9.49, 11.49], [-6.33, 9.5, 13.8], [-4.75, 11.08, 13.72], [-4.75, 11.08, 15.97], [-6.33, 9.47, 16.03], [-6.23, 9.45, 18.13], [-4.71, 11.07, 18.27], [-7.91, 7.91, 7.17], [-6.32, 12.66, 6.95], [-6.33, 12.66, 9.29], [-7.91, 7.91, 9.23], [-7.91, 7.91, 11.49], [-6.33, 12.66, 11.49], [-6.32, 12.67, 13.81], [-7.91, 7.92, 13.76], [-7.95, 7.92, 16.03], [-6.32, 12.66, 16.04], [-6.27, 12.66, 18.18], [-7.85, 7.92, 18.35], [-1.58, 4.75, 7.17], [-3.16, 3.16, 6.95], [-3.16, 3.16, 9.29], [-1.58, 4.75, 9.23], [-1.58, 4.75, 11.49], [-3.16, 3.16, 11.49], [-3.16, 3.17, 13.79], [-1.59, 4.74, 13.71], [-1.58, 4.75, 15.95], [-3.16, 3.15, 16.01], [-3.18, 3.19, 18.09], [-1.61, 4.75, 18.25], [-1.58, 7.91, 7.17], [-3.16, 6.33, 6.95], [-3.16, 6.33, 9.29], [-1.58, 7.91, 9.23], [-1.58, 7.91, 11.49], [-3.16, 6.33, 11.49], [-3.17, 6.33, 13.77], [-1.58, 7.91, 13.71], [-1.61, 7.9, 15.94], [-3.17, 6.32, 15.98], [-3.16, 6.32, 18.11], [-1.58, 7.88, 18.25], [-4.74, 4.75, 7.17], [-3.16, 9.49, 6.95], [-3.16, 9.49, 9.29], [-4.74, 4.75, 9.23], [-4.75, 4.75, 11.49], [-3.16, 9.49, 11.49], [-3.17, 9.5, 13.74], [-4.75, 4.75, 13.7], [-4.74, 4.74, 15.93], [-3.16, 9.5, 15.92], [-3.16, 9.5, 18.06], [-4.74, 4.7, 18.18], [-11.07, 11.08, 7.17], [-12.65, 9.49, 6.95], [-12.66, 9.49, 9.29], [-11.07, 11.07, 9.23], [-11.08, 11.08, 11.49], [-12.66, 9.49, 11.49], [-12.64, 9.5, 13.78], [-11.07, 11.08, 13.71], [-11.11, 11.09, 15.94], [3.15, 6.31, 15.99], [-9.48, 15.77, 18.1], [-11.08, 11.09, 18.26], [1.59, 4.75, 7.17], [0.0, 3.16, 6.95], [0.0, 3.16, 9.29], [1.58, 4.75, 9.23], [1.58, 4.75, 11.49], [0.0, 3.16, 11.49], [0.01, 3.17, 13.77], [1.59, 4.76, 13.7], [1.55, 4.74, 15.94], [-0.02, 3.17, 15.96], [0.03, 3.17, 18.1], [1.59, 4.75, 18.21], [-1.58, 1.58, 7.17], [0.0, 6.33, 6.95], [0.0, 6.33, 9.29], [-1.58, 1.58, 9.23], [-1.58, 1.58, 11.49], [0.0, 6.33, 11.49], [-0.01, 6.32, 13.78], [-1.58, 1.58, 13.75], [-1.56, 1.57, 15.99], [0.0, 6.34, 16.01], [-0.07, 6.32, 18.1], [-1.6, 1.59, 18.37], [-5.92, 8.68, 31.45], [-7.86, 7.57, 30.37], [-5.57, 6.62, 30.37], [-5.13, 4.46, 29.6], [-6.71, 7.1, 28.41], [-5.54, 12.38, 27.46], [-6.31, 4.99, 27.46], [-4.34, 6.05, 26.44], [-5.92, 8.68, 25.42], [-7.93, 7.64, 24.41], [-5.53, 6.6, 24.41], [-5.14, 4.48, 23.49], [-6.78, 7.19, 22.37], [-6.96, 9.28, 21.36], [-4.71, 8.15, 21.66], [-4.32, 6.08, 20.53], [-1.18, 6.57, 31.45], [-3.12, 5.46, 30.37], [-0.82, 4.51, 30.37], [-0.39, 2.35, 29.6], [-1.97, 4.99, 28.41], [-3.96, 3.94, 27.46], [-1.56, 2.88, 27.46], [0.41, 3.94, 26.44], [-1.18, 6.57, 25.42], [-3.14, 5.5, 24.44], [-0.77, 4.47, 24.39], [-0.41, 2.35, 23.44], [-1.96, 4.99, 22.31], [-2.38, 7.15, 21.51], [-0.01, 6.03, 21.41], [0.37, 3.91, 20.57], [-4.34, 11.84, 31.45], [-6.28, 10.74, 30.37], [-3.98, 9.79, 30.37], [-3.55, 7.63, 29.6], [-5.13, 10.27, 28.41], [-7.12, 9.21, 27.46], [-4.73, 8.15, 27.46], [-2.76, 9.21, 26.44], [-4.34, 11.85, 25.42], [-6.32, 10.82, 24.4], [-3.97, 9.74, 24.41], [-3.5, 7.61, 23.52], [-5.09, 10.36, 22.31], [-5.57, 12.45, 21.3], [-6.28, 5.09, 21.53], [-2.8, 9.28, 20.63], [-2.76, 3.41, 31.45], [-1.54, 8.63, 30.37], [0.76, 7.68, 30.37], [1.2, 5.52, 29.6], [-0.39, 8.16, 28.41], [-2.37, 7.1, 27.46], [0.02, 6.04, 27.46], [1.99, 7.1, 26.44], [-2.76, 3.41, 25.42], [-1.55, 8.69, 24.43], [0.81, 7.62, 24.41], [1.22, 5.52, 23.41], [-0.39, 8.14, 22.34], [-3.97, 3.95, 21.53], [-1.61, 2.87, 21.45], [1.79, 7.16, 20.3], [-10.67, 10.79, 31.45], [0.05, 0.19, 30.37], [-10.31, 8.73, 30.37], [-6.71, 12.9, 29.6], [-11.46, 9.21, 28.41], [2.37, 4.99, 27.46], [-7.89, 13.43, 27.46], [-9.09, 8.15, 26.44], [-10.67, 10.79, 25.42], [0.03, 0.24, 24.36], [-10.29, 8.67, 24.39], [-6.74, 12.9, 23.33], [-11.38, 9.09, 22.25], [0.72, 1.76, 21.5], [-9.47, 10.17, 21.33], [-8.69, 8.16, 20.23], [-9.09, 13.95, 31.45], [1.63, 3.35, 30.37], [-8.73, 11.9, 30.37], [-8.3, 9.73, 29.6], [-9.88, 12.38, 28.41], [0.79, 1.83, 27.46], [-9.47, 10.26, 27.46], [-7.5, 11.32, 26.44], [-9.09, 13.96, 25.42], [1.59, 3.4, 24.41], [-8.7, 11.84, 24.38], [-8.29, 9.74, 23.37], [-9.97, 12.3, 22.31], [2.38, 4.99, 21.43], [-8.05, 13.23, 21.37], [-7.52, 11.25, 20.29]], "relaxed_positions_A": [[-7.91, 11.08, 7.17], [-9.49, 9.49, 6.95], [-9.49, 9.49, 9.29], [-7.91, 11.07, 9.23], [-7.91, 11.08, 11.49], [-9.49, 9.49, 11.49], [-9.49, 9.49, 13.76], [-7.91, 11.08, 13.75], [-7.91, 11.08, 15.99], [-9.5, 9.5, 15.99], [-9.62, 9.53, 18.12], [-7.93, 11.07, 18.34], [-7.91, 14.24, 7.17], [-9.49, 12.66, 6.95], [-9.49, 12.66, 9.29], [-7.91, 14.24, 9.23], [-7.91, 14.24, 11.49], [-9.49, 12.66, 11.49], [-9.49, 12.66, 13.76], [-7.91, 14.24, 13.71], [-7.9, 14.26, 15.95], [-9.49, 12.66, 16.0], [-9.5, 12.71, 18.09], [-7.94, 14.25, 18.24], [-4.74, 7.91, 7.17], [-6.32, 6.33, 6.95], [-6.33, 6.33, 9.29], [-4.74, 7.91, 9.23], [-4.75, 7.91, 11.49], [-6.33, 6.33, 11.49], [-6.33, 6.33, 13.75], [-4.75, 7.91, 13.7], [-4.74, 7.92, 15.94], [-6.33, 6.33, 16.0], [-6.26, 6.28, 18.11], [-4.74, 7.91, 18.19], [-4.74, 11.08, 7.17], [-6.32, 9.49, 6.95], [-6.33, 9.49, 9.29], [-4.74, 11.07, 9.23], [-4.75, 11.08, 11.49], [-6.33, 9.49, 11.49], [-6.33, 9.49, 13.76], [-4.75, 11.08, 13.71], [-4.74, 11.06, 15.95], [-6.33, 9.49, 16.01], [-6.28, 9.45, 18.13], [-4.74, 11.07, 18.26], [-7.91, 7.91, 7.17], [-6.32, 12.66, 6.95], [-6.33, 12.66, 9.29], [-7.91, 7.91, 9.23], [-7.91, 7.91, 11.49], [-6.33, 12.66, 11.49], [-6.33, 12.66, 13.75], [-7.91, 7.91, 13.74], [-7.92, 7.91, 15.99], [-6.32, 12.66, 16.0], [-6.25, 12.64, 18.14], [-7.89, 7.92, 18.31], [-1.58, 4.75, 7.17], [-3.16, 3.16, 6.95], [-3.16, 3.16, 9.29], [-1.58, 4.75, 9.23], [-1.58, 4.75, 11.49], [-3.16, 3.16, 11.49], [-3.17, 3.17, 13.74], [-1.58, 4.75, 13.7], [-1.57, 4.75, 15.93], [-3.16, 3.17, 15.99], [-3.16, 3.18, 18.09], [-1.59, 4.76, 18.21], [-1.58, 7.91, 7.17], [-3.16, 6.33, 6.95], [-3.16, 6.33, 9.29], [-1.58, 7.91, 9.23], [-1.58, 7.91, 11.49], [-3.16, 6.33, 11.49], [-3.17, 6.33, 13.73], [-1.58, 7.91, 13.7], [-1.6, 7.91, 15.93], [-3.16, 6.33, 15.97], [-3.13, 6.33, 18.11], [-1.57, 7.89, 18.2], [-4.74, 4.75, 7.17], [-3.16, 9.49, 6.95], [-3.16, 9.49, 9.29], [-4.74, 4.75, 9.23], [-4.75, 4.75, 11.49], [-3.16, 9.49, 11.49], [-3.17, 9.49, 13.73], [-4.75, 4.74, 13.7], [-4.74, 4.75, 15.93], [-3.16, 9.49, 15.93], [-3.17, 9.48, 18.09], [-4.75, 4.72, 18.15], [-11.07, 11.08, 7.17], [-12.65, 9.49, 6.95], [-12.66, 9.49, 9.29], [-11.07, 11.07, 9.23], [-11.08, 11.08, 11.49], [-12.66, 9.49, 11.49], [-12.65, 9.49, 13.74], [-11.07, 11.08, 13.71], [-11.1, 11.08, 15.94], [3.15, 6.33, 15.98], [-9.54, 15.82, 18.13], [-11.08, 11.09, 18.24], [1.59, 4.75, 7.17], [0.0, 3.16, 6.95], [0.0, 3.16, 9.29], [1.58, 4.75, 9.23], [1.58, 4.75, 11.49], [0.0, 3.16, 11.49], [0.0, 3.16, 13.73], [1.58, 4.75, 13.7], [1.59, 4.74, 15.94], [-0.0, 3.17, 15.94], [0.0, 3.18, 18.09], [1.59, 4.76, 18.16], [-1.58, 1.58, 7.17], [0.0, 6.33, 6.95], [0.0, 6.33, 9.29], [-1.58, 1.58, 9.23], [-1.58, 1.58, 11.49], [0.0, 6.33, 11.49], [0.0, 6.33, 13.73], [-1.58, 1.59, 13.71], [-1.58, 1.58, 15.94], [-0.0, 6.33, 15.98], [-0.03, 6.33, 18.12], [-1.59, 1.62, 18.19], [-5.98, 8.55, 31.57], [-7.92, 7.45, 30.49], [-5.62, 6.5, 30.49], [-5.19, 4.33, 29.72], [-6.77, 6.98, 28.53], [-5.6, 12.25, 27.58], [-6.36, 4.86, 27.58], [-4.4, 5.92, 26.55], [-5.98, 8.56, 25.54], [-7.96, 7.51, 24.51], [-5.59, 6.45, 24.53], [-5.17, 4.35, 23.56], [-6.83, 7.08, 22.43], [-7.0, 9.2, 21.42], [-4.77, 8.05, 21.68], [-4.39, 5.96, 20.56], [-1.24, 6.45, 31.57], [-3.17, 5.34, 30.49], [-0.88, 4.39, 30.49], [-0.44, 2.23, 29.72], [-2.03, 4.87, 28.53], [-4.01, 3.81, 27.58], [-1.62, 2.75, 27.58], [0.35, 3.81, 26.55], [-1.23, 6.45, 25.54], [-3.19, 5.38, 24.53], [-0.85, 4.35, 24.5], [-0.49, 2.21, 23.56], [-2.04, 4.85, 22.38], [-2.46, 7.02, 21.59], [-0.07, 5.84, 21.53], [0.37, 3.71, 20.69], [-4.4, 11.72, 31.57], [-6.34, 10.61, 30.49], [-4.04, 9.66, 30.49], [-3.61, 7.5, 29.72], [-5.19, 10.14, 28.53], [-7.18, 9.09, 27.58], [-4.78, 8.03, 27.58], [-2.82, 9.08, 26.55], [-4.4, 11.72, 25.54], [-6.36, 10.68, 24.52], [-4.01, 9.63, 24.5], [-3.6, 7.5, 23.58], [-5.13, 10.26, 22.39], [-5.64, 12.37, 21.35], [-6.34, 4.97, 21.61], [-2.84, 9.16, 20.7], [-2.82, 3.28, 31.57], [-1.59, 8.5, 30.49], [0.71, 7.55, 30.49], [1.14, 5.39, 29.72], [-0.44, 8.03, 28.53], [-2.43, 6.98, 27.58], [-0.04, 5.92, 27.58], [1.93, 6.97, 26.55], [-2.82, 3.28, 25.54], [-1.63, 8.54, 24.51], [0.73, 7.5, 24.54], [1.13, 5.4, 23.54], [-0.46, 8.0, 22.41], [-4.01, 3.82, 21.57], [-1.65, 2.7, 21.57], [1.78, 6.91, 20.5], [-10.73, 10.66, 31.57], [-0.01, 0.06, 30.49], [-10.37, 8.61, 30.49], [-6.77, 12.77, 29.72], [-11.52, 9.09, 28.53], [2.32, 4.87, 27.58], [-7.95, 13.3, 27.58], [-9.14, 8.03, 26.55], [-10.73, 10.67, 25.54], [-0.03, 0.11, 24.49], [-10.33, 8.55, 24.5], [-6.75, 12.76, 23.44], [-11.4, 8.92, 22.35], [0.64, 1.56, 21.65], [-9.5, 10.07, 21.41], [-8.7, 8.1, 20.29], [-9.15, 13.83, 31.57], [1.57, 3.23, 30.49], [-8.79, 11.77, 30.49], [-8.35, 9.61, 29.72], [-9.94, 12.25, 28.53], [0.73, 1.7, 27.58], [-9.53, 10.14, 27.58], [-7.56, 11.19, 26.55], [-9.14, 13.83, 25.54], [1.52, 3.27, 24.52], [-8.75, 11.71, 24.5], [-8.34, 9.62, 23.45], [-10.08, 12.14, 22.43], [2.32, 4.85, 21.62], [-8.15, 13.04, 21.58], [-7.52, 11.18, 20.32]], "largest_force_eV_per_A": 0.069}, "run_times": ["structure search with the learned potential PET-MAD and D3 (228 atoms): 402 s on 16 vCPUs (AMD EPYC).", "r²SCAN+rVV10 relaxation of a slab in our DFT code, 3 runs (96 to 228 atoms): 207 to 3,020 s each on 16 vCPUs (Intel Xeon).", "r²SCAN+rVV10 single point of a slab in our DFT code (228 atoms): 443 s on 60 vCPUs (Intel Xeon).", "r²SCAN+rVV10 single point of a slab in our DFT code, 2 runs (96 to 132 atoms): 221 to 241 s each on 16 vCPUs (Intel Xeon)."]}